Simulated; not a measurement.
{"material": "amorphous SiO₂/largely crystalline HfO₂ with an oxide layer of Ra, at 3.6×10¹⁴ cations/cm²", "family": "thinner and thicker dipole layers between amorphous silica and largely crystalline hafnia", "design": {"dopant": "Ra", "codopant": null, "share": 50, "cations": 4}, "added_cations_1e14_per_cm2": {"Ra": 3.63}, "method": "Learned potentials made this structure. NEP89 quenched the two films, and PET-MAD relaxed them, and then, with every mass set to 25 u, melted the middle of the stack at 5000 K, held it at 3200 K for 4.5 ps, cooled it to 1400 K in 9 ps and then to 100 K, and relaxed it. r²SCAN at 500 eV (PAW, Γ point, dipole correction) then relaxed it for up to 12 steps, towards 0.12 eV/Å. Atoms tagged 0 stayed where the potentials put them, and those tagged 2 moved as one body. The undoped stacks' and crystalline oxides' values were calculated beforehand in the DFT code, with the same PAW files. A threshold shift is the vacuum step of a blank, which is the same stack with a layer of HfO₂, less this stack's. The blank's layer has as many cations as this one. What HSE06 adds to the blank is taken from a blank with eight. No cell was tested for whether bonds still join the silica to the hafnia.", "check_against_measurements": "At this dose the method failed its check. With La, Al and Y, mean shifts from the blank were 0.165 V off, where predicting no shift gives 0.166, though the three came out in the measured order. From the stack with no layer, which wasn't the check's zero, they were 0.05 V off. The measured values were interpolated or scaled from other doses, and the other elements and quantities are unchecked at this one. No measured shift was compared for Ra.", "limits": "There is no silicon channel, gate metal or fixed charge, and the layer was put at the interface by hand. The potentials have no explicit long-range electrostatics. PET-MAD's energies favour large dipoles more than r²SCAN's do, so it probably exaggerates differences between layers. The slab's free faces can set its gap. The melt's height is fixed by an assumed volume for each oxide, which the added thickness mostly repeats.", "note": "This is one small glass. Its step scatters from glass to glass by 0.6 to 1.2 V, depending on the layer, so only the mean of many is a prediction. A state's shares are as the DFT code divides it among the atoms, and another division would give other shares.", "zero_of_the_shifts": "The blank only adds HfO₂ to HfO₂, which should shift nothing, yet its vacuum step lies 0.21 ± 0.05 V from that of the stack with no layer, for an unknown cause. So the zero of these shifts is unsure by about that much, and those from the blank were mostly more negative than the measured ones.", "threshold_shift_of_all_cells_V": {"mean": -0.875, "standard_error": 0.082, "cells": 128, "mean_from_the_stack_with_no_layer": -0.662}, "r2SCAN": {"vacuum_step_hafnia_less_silica_eV": -0.402, "slab_gap_eV": 4.081, "highest_filled_state_shares": {"Si": 0.0, "O": 0.92, "Hf": 0.04, "Ra": 0.04}, "lowest_empty_state_shares": {"Si": 0.17, "O": 0.67, "Hf": 0.08, "Ra": 0.08}, "threshold_shift_V": -1.038, "largest_force_left_eV_per_angstrom": 0.071, "dopants": {"Ra": {"effective_coordination_number": 5.82, "oxygen_bond_angstrom": 2.802, "share_of_its_oxygens_on_Si": 0.48, "share_of_its_oxygens_on_Hf": 0.67}}, "Si_O_Si_bridges": 45, "oxygens_on_one_Si": 6, "O_O_bonds": 0}, "structure_from_the_learned_potentials": {"cell_angstrom": [10.5, 10.5, 29.0], "elements": "Si Si Si O O Si O Si O O O O O Si O Si O Si O O O Si O O Si O O O O O Si Si Si O Si Si O Si O O O O Si O Si O O O O O Si Si O O O Si Si O O O Si O O Si O O O O O O O O O O Hf O Hf Hf Hf O O Hf O O O O O O Hf Hf O Hf Hf O O Hf Hf O O Hf Hf Hf O O O Hf O Hf O Hf Hf O O O O O Hf O O Hf O O O O O O O O O O Hf O O O O O Hf O O Hf O O O Hf Ra O Ra O Ra O Ra O", "tags": "01111111100001010101110111110010001100111110011111000000000100001001011121112222112112211221212212122121211122121112112211112121121122212122222111111111", "positions_angstrom": [[6.223, 4.49, 6.842], [6.472, 4.691, 9.847], [8.361, 2.535, 10.962], [3.22, 2.928, 11.327], [9.719, 9.882, 12.068], [1.578, 8.267, 10.376], [0.7, 7.014, 11.093], [0.34, 9.027, 14.777], [0.799, 9.361, 16.249], [4.187, 0.811, 6.192], [7.568, 8.087, 6.293], [6.368, 3.982, 8.37], [7.666, 4.291, 6.094], [4.589, 5.704, 11.743], [9.73, 7.758, 7.774], [4.261, 1.797, 11.944], [4.166, 2.169, 8.386], [7.117, 1.636, 13.314], [9.373, 4.705, 8.029], [8.408, 2.367, 12.59], [3.196, 1.494, 13.175], [0.774, 10.328, 12.268], [4.89, 8.663, 6.647], [0.988, 1.342, 11.743], [8.513, 9.326, 13.087], [7.195, 6.133, 10.245], [8.069, 7.857, 12.757], [6.68, 9.177, 10.776], [3.679, 10.112, 8.485], [10.27, 10.38, 7.502], [7.272, 10.289, 9.712], [9.988, 9.17, 8.516], [6.169, 7.696, 7.102], [6.127, 0.39, 8.667], [6.384, 7.607, 10.342], [2.001, 2.474, 12.362], [9.416, 6.224, 5.745], [9.2, 7.764, 6.24], [9.678, 3.199, 10.307], [1.276, 3.536, 13.251], [5.215, 5.188, 13.171], [1.853, 9.35, 11.529], [1.882, 5.95, 10.572], [8.571, 9.499, 9.193], [10.389, 3.931, 9.041], [4.973, 4.796, 10.45], [7.882, 1.115, 10.418], [7.244, 3.657, 10.783], [2.654, 7.176, 9.764], [9.229, 9.354, 14.597], [9.216, 4.729, 6.398], [3.746, 9.859, 6.865], [6.428, 7.874, 8.726], [5.076, 3.48, 6.237], [2.205, 9.547, 6.325], [0.645, 10.102, 6.169], [0.906, 2.618, 6.499], [0.977, 9.071, 9.136], [0.717, 1.18, 5.697], [1.107, 4.802, 9.748], [3.995, 2.358, 6.766], [5.842, 6.102, 6.804], [2.51, 2.918, 6.374], [4.596, 0.791, 9.148], [4.47, 0.736, 10.747], [0.59, 2.769, 8.119], [10.373, 3.712, 5.823], [5.133, 7.201, 11.342], [10.183, 8.895, 5.474], [0.647, 7.558, 14.232], [5.732, 2.066, 12.536], [2.931, 5.64, 11.8], [9.728, 4.684, 21.704], [4.67, 4.36, 16.034], [7.96, 5.149, 17.707], [2.781, 5.978, 17.859], [0.979, 0.55, 21.997], [6.228, 8.458, 23.094], [2.724, 3.211, 23.096], [6.228, 9.932, 21.705], [4.448, 0.748, 19.915], [9.87, 2.073, 19.326], [6.227, 1.959, 21.511], [0.993, 3.304, 19.55], [5.683, 1.008, 17.707], [4.476, 1.915, 23.469], [0.977, 1.92, 23.469], [6.2, 8.881, 18.062], [6.113, 2.054, 19.335], [9.727, 3.213, 23.096], [2.729, 9.934, 21.711], [9.865, 7.406, 19.382], [6.224, 3.21, 23.096], [0.996, 4.641, 16.079], [0.978, 7.168, 23.47], [9.73, 8.462, 23.098], [4.445, 9.954, 18.337], [2.728, 1.962, 21.511], [9.506, 9.077, 18.441], [4.477, 0.548, 21.996], [4.475, 5.796, 21.99], [6.1, 4.24, 14.793], [6.23, 7.208, 21.507], [4.487, 5.992, 19.818], [7.973, 1.915, 23.468], [1.013, 9.928, 18.18], [6.584, 3.696, 18.256], [2.699, 2.16, 19.384], [7.978, 7.165, 23.463], [0.977, 5.801, 21.994], [6.06, 7.359, 19.349], [0.973, 4.362, 23.523], [2.714, 0.731, 17.915], [2.746, 3.474, 17.79], [0.982, 0.758, 19.888], [4.476, 4.356, 23.517], [0.92, 4.767, 18.047], [0.985, 6.035, 19.798], [9.733, 1.964, 21.513], [2.728, 8.46, 23.096], [4.446, 3.273, 19.624], [7.644, 5.074, 15.652], [6.895, 2.37, 14.732], [7.984, 1.23, 19.683], [7.976, 4.357, 23.519], [10.325, 1.122, 17.625], [9.73, 9.934, 21.71], [7.954, 6.378, 19.645], [9.348, 3.729, 18.217], [6.226, 4.682, 21.704], [2.76, 7.371, 19.378], [9.798, 6.223, 17.736], [4.479, 7.163, 23.463], [2.726, 7.211, 21.509], [9.738, 7.214, 21.51], [4.417, 8.539, 19.825], [7.976, 5.796, 21.992], [2.885, 8.717, 17.795], [2.724, 4.684, 21.708], [7.977, 0.546, 21.996], [4.48, 9.605, 23.521], [7.976, 9.606, 23.522], [0.98, 9.61, 23.526], [4.495, 4.653, 18.142], [2.723, 6.353, 15.216], [1.078, 10.205, 13.859], [9.512, 5.754, 13.272], [1.113, 8.526, 19.651], [1.711, 2.156, 15.654], [6.042, 6.123, 17.763], [7.981, 10.477, 16.845], [7.385, 0.041, 13.333]]}, "structure_after_r2SCAN": {"cell_angstrom": [10.5, 10.5, 29.0], "elements": "Si Si Si O O Si O Si O O O O O Si O Si O Si O O O Si O O Si O O O O O Si Si Si O Si Si O Si O O O O Si O Si O O O O O Si Si O O O Si Si O O O Si O O Si O O O O O O O O O O Hf O Hf Hf Hf O O Hf O O O O O O Hf Hf O Hf Hf O O Hf Hf O O Hf Hf Hf O O O Hf O Hf O Hf Hf O O O O O Hf O O Hf O O O O O O O O O O Hf O O O O O Hf O O Hf O O O Hf Ra O Ra O Ra O Ra O", "tags": "01111111100001010101110111110010001100111110011111000000000100001001011121112222112112211221212212122121211122121112112211112121121122212122222111111111", "positions_angstrom": [[6.223, 4.49, 6.842], [6.458, 4.68, 9.85], [8.354, 2.534, 10.966], [3.157, 2.905, 11.342], [9.638, 9.86, 12.007], [1.55, 8.282, 10.405], [0.685, 7.031, 11.119], [0.156, 9.043, 14.819], [0.391, 9.636, 16.254], [4.187, 0.811, 6.192], [7.568, 8.087, 6.293], [6.368, 3.982, 8.37], [7.666, 4.291, 6.094], [4.56, 5.675, 11.728], [9.73, 7.758, 7.774], [4.212, 1.791, 11.952], [4.166, 2.169, 8.386], [7.066, 1.606, 13.292], [9.373, 4.705, 8.029], [8.366, 2.361, 12.597], [3.167, 1.454, 13.187], [0.673, 10.334, 12.282], [4.89, 8.663, 6.647], [0.896, 1.384, 11.854], [8.398, 9.269, 12.976], [7.18, 6.114, 10.198], [7.926, 7.817, 12.595], [6.638, 9.193, 10.744], [3.679, 10.112, 8.485], [10.27, 10.38, 7.502], [7.269, 10.29, 9.707], [9.988, 9.17, 8.516], [6.169, 7.696, 7.102], [6.127, 0.39, 8.667], [6.407, 7.594, 10.361], [1.983, 2.471, 12.438], [9.416, 6.224, 5.745], [9.2, 7.764, 6.24], [9.669, 3.187, 10.29], [1.352, 3.588, 13.34], [5.097, 5.133, 13.177], [1.793, 9.405, 11.528], [1.845, 5.975, 10.573], [8.571, 9.499, 9.193], [10.389, 3.931, 9.041], [4.956, 4.757, 10.446], [7.883, 1.117, 10.402], [7.218, 3.628, 10.769], [2.631, 7.203, 9.776], [9.043, 9.25, 14.502], [9.216, 4.729, 6.398], [3.746, 9.859, 6.865], [6.428, 7.874, 8.726], [5.076, 3.48, 6.237], [2.205, 9.547, 6.325], [0.645, 10.102, 6.169], [0.906, 2.618, 6.499], [0.977, 9.071, 9.136], [0.717, 1.18, 5.697], [1.095, 4.826, 9.721], [3.995, 2.358, 6.766], [5.842, 6.102, 6.804], [2.51, 2.918, 6.374], [4.596, 0.791, 9.148], [4.469, 0.753, 10.743], [0.59, 2.769, 8.119], [10.373, 3.712, 5.823], [5.133, 7.164, 11.319], [10.183, 8.895, 5.474], [0.564, 7.56, 14.448], [5.676, 2.126, 12.549], [2.905, 5.629, 11.772], [9.285, 4.721, 21.69], [4.416, 4.197, 16.004], [7.524, 5.17, 17.759], [2.342, 5.971, 17.773], [0.536, 0.586, 21.983], [5.784, 8.494, 23.08], [2.28, 3.248, 23.082], [5.784, 9.968, 21.69], [4.02, 0.765, 19.905], [9.402, 2.112, 19.318], [5.784, 1.996, 21.497], [0.57, 3.325, 19.487], [5.26, 1.003, 17.685], [4.032, 1.951, 23.455], [0.534, 1.956, 23.455], [5.748, 8.878, 18.051], [5.686, 2.045, 19.305], [9.284, 3.25, 23.082], [2.286, 9.971, 21.696], [9.437, 7.408, 19.369], [5.781, 3.247, 23.082], [0.361, 4.547, 16.031], [0.534, 7.204, 23.456], [9.287, 8.499, 23.084], [4.003, 9.961, 18.339], [2.285, 1.998, 21.497], [9.1, 9.073, 18.422], [4.034, 0.584, 21.982], [4.032, 5.833, 21.975], [5.852, 4.064, 14.788], [5.787, 7.245, 21.493], [4.034, 5.998, 19.785], [7.53, 1.952, 23.453], [0.555, 9.953, 18.237], [6.155, 3.715, 18.287], [2.265, 2.193, 19.353], [7.535, 7.202, 23.449], [0.534, 5.838, 21.979], [5.605, 7.37, 19.327], [0.53, 4.398, 23.508], [2.28, 0.756, 17.923], [2.32, 3.485, 17.722], [0.541, 0.793, 19.89], [4.033, 4.393, 23.503], [0.504, 4.773, 17.982], [0.548, 6.043, 19.765], [9.29, 2.001, 21.498], [2.285, 8.497, 23.082], [4.007, 3.284, 19.584], [7.264, 5.034, 15.676], [6.841, 2.248, 14.756], [7.539, 1.233, 19.698], [7.532, 4.394, 23.504], [9.846, 1.162, 17.651], [9.287, 9.971, 21.695], [7.51, 6.394, 19.643], [8.88, 3.78, 18.297], [5.783, 4.718, 21.69], [2.312, 7.362, 19.325], [9.345, 6.254, 17.705], [4.036, 7.2, 23.449], [2.283, 7.248, 21.495], [9.295, 7.25, 21.496], [3.964, 8.541, 19.813], [7.533, 5.833, 21.978], [2.41, 8.75, 17.819], [2.281, 4.721, 21.693], [7.534, 0.583, 21.982], [4.036, 9.641, 23.507], [7.533, 9.643, 23.508], [0.536, 9.647, 23.512], [4.067, 4.646, 18.105], [2.426, 5.831, 14.931], [0.927, 10.173, 13.867], [9.287, 5.721, 13.823], [0.675, 8.523, 19.676], [1.26, 1.968, 15.703], [5.609, 6.135, 17.738], [7.566, 10.385, 16.746], [7.283, 0.01, 13.21]]}, "run_times": ["melt and quench of 2 cells with the learned potential PET-MAD, 64 runs (152 atoms): 1,861 to 4,522 s each on 4 vCPUs (AMD EPYC, Intel Xeon).", "r²SCAN relaxation, 128 runs (152 atoms): 225 to 1,373 s each on 16 vCPUs (AMD EPYC, Intel Xeon).", "HSE06 single point, 4 runs (152 atoms): 377 to 443 s each on 16 vCPUs (AMD EPYC)."]}